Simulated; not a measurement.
{"material": "amorphous Ta₄₈Te₅₂ oxide", "family": "optical oxide films and glasses", "design": {"base": "Te", "second": "Ta", "second_percent": 48, "third": null, "third_percent": 0, "fourth": null, "fourth_percent": 0}, "nominal_atomic_percent": {"O": 69.14, "Ta": 14.81, "Te": 16.05}, "method": "The learned potential PET-MAD-S 1.6 cooled 6 melts of about 99 atoms (starting temperature 3600 to 4300 K) at 79 to 94 K/ps, with its pressure corrected to DFT's, to 45% of their starting temperature, and then to 300 K in a few ps. r²SCAN+rVV10 then relaxed each glass's atoms and volume at 0 K. Springs kept the hot anions from pairing. So fast a quench leaves more disorder than a real glass has, and the composition may really crystallise or unmix. VASP then calculated the cells in r²SCAN+rVV10 at one k-point, without spin. A cell counts as relaxed if no force is over 0.15 eV/Å. A learned potential proposes how the ions follow a strain or a field, and directions in which it slides are pinned. That can leave one cell's modulus a fifth too high. The moduli are Voigt's averages, an upper bound. Neighbours are counted within 1.32 times the cation's usual distance to its three nearest anions, and their means are over the cations. The mean bond length averages each kind of bond's median. The formation energy is from the elements' crystals and molecules, whose runs had their own cutoff and k-meshes, with no correction. The electrons' responses are plain r²SCAN's. The spectrum is of independent electrons on a finer mesh, with the empty bands raised by HSE06's shift. Tauc's line is fitted where α is 30,000 to 200,000 per cm, and no gap is given where it ends well below the cells' lowest transitions. The index is at 633 nm, from ε∞ in a finite field, with that spectrum's dispersion.", "check_against_measurements": {"summary": "Against measurements on dense films and bulk glasses of oxides and oxynitrides, this method's mean error, and its root-mean-square error in a change, were: density 1% low and 5% (45 cases); Young's modulus 18% low and 21% (29 cases); index 1% high and 3% (34 cases); dielectric constant κ 3% low and 37% (76 cases); Tauc gap 13% low and 23% (31 cases, and 1 with no value). Over amorphous materials of all sorts, they were 1% high and 2% for 50 bond lengths, and 1% high and 13% for 53 coordination numbers. No formation energy or thermal conductivity was compared.", "properties": {"density": {"bar": "met", "least_change_taken_as_resolved": "12%"}, "Young's modulus": {"bar": "missed, with an error in a change of 21% (23% among films), against a bar of 11% and 64% for predicting no change", "least_change_taken_as_resolved": "26%"}, "refractive index": {"bar": "missed, with an error in a change of 4.1% among films, against a bar of 3.5% and 19% for predicting no change", "least_change_taken_as_resolved": "7%"}, "dielectric constant κ": {"bar": "missed, with an error in a change of 37% (45% among films), against a bar of 15% and 90% for predicting no change", "least_change_taken_as_resolved": "57%"}, "Tauc gap": {"bar": "missed, with an error in a change of 23%, against a bar of 9% and 39% for predicting no change", "least_change_taken_as_resolved": "26%"}, "mean bond length": {"bar": "missed, with an error in a change of 2.7% among films, against a bar of 2% and 22% for predicting no change", "least_change_taken_as_resolved": "4%"}, "mean coordination number": {"bar": "missed, with an error in a change of 13% (15% among films), against a bar of 10% and 69% for predicting no change", "least_change_taken_as_resolved": "17%"}}}, "density_g_per_cm3": {"mean": 6.457, "standard_error": 0.076, "cells": 6}, "youngs_modulus_gpa": {"mean": 70.041, "standard_error": 4.838, "cells": 5}, "refractive_index": {"mean": 2.157, "standard_error": 0.008, "cells": 4}, "static_dielectric_constant": {"mean": 23.402, "standard_error": 1.94, "cells": 4}, "tauc_gap_ev": {"mean": 3.881, "standard_error": 0.067, "cells": 4}, "mean_coordination": {"mean": 4.837, "standard_error": 0.06, "cells": 6}, "mean_bond_length_angstrom": {"mean": 1.959, "standard_error": 0.007, "cells": 6}, "formation_energy_ev_per_atom": {"mean": -2.096, "standard_error": 0.018, "cells": 6}, "reuss_lower_bound_on_youngs_modulus_gpa": 60.224, "neighbours": {"O": {"Ta": {"number": 1.257, "median_distance_angstrom": 1.976}, "Te": {"number": 0.903, "median_distance_angstrom": 1.935}}, "Ta": {"O": {"number": 5.886, "median_distance_angstrom": 1.976}}, "Te": {"O": {"number": 3.875, "median_distance_angstrom": 1.935}}}, "spectrum": {"note": "Near and below the gap it includes the defect states that so fast a quench leaves.", "photon_energy_ev": [2.9, 3.4, 3.9, 4.4, 4.9, 5.4, 5.9, 6.4, 6.9], "epsilon_2": [0.0, 0.0, 0.048, 0.562, 1.856, 3.382, 5.046, 6.024, 6.156]}, "notes_on_the_results": {"remarks": ["Cell 6 gave no elastic constants. They came out unstable, which this method's noise can cause.", "HSE06's highest filled and lowest empty levels at Γ, which may be a defect's, lie 3.91, 4.02, 3.98, 3.50 eV apart in the cells. It puts the six levels on each side of the gap 0.91 eV further apart, on average, than r²SCAN does.", "Tauc's line is fitted to the cells' mean r²SCAN spectrum of independent electrons, raised by that much, where α is 30,000 to 200,000 cm⁻¹. α first reaches 10,000 cm⁻¹ at 4.05 eV and 100,000 cm⁻¹ at 4.65 eV.", "The cells' own indices are 2.161, 2.164, 2.170, 2.133, and those cells' mean density is 6.543 g/cm³."]}, "run_times": ["melt and quench on the learned potential PET-MAD-S 1.6 (with VASP's single points, to correct its pressure), 6 runs (97 to 104 atoms): 8,537 to 15,334 s each on 4 vCPUs (AMD EPYC).", "r²SCAN+rVV10 relaxation in VASP, 6 runs (97 to 104 atoms): 404 to 969 s each on 16 vCPUs (AMD EPYC, Intel Xeon).", "r²SCAN response to a field in VASP, 4 runs (97 to 104 atoms): 1,326 to 2,143 s each on 16 vCPUs (AMD EPYC, Intel Xeon).", "r²SCAN+rVV10 force constants in VASP, 4 runs (97 to 104 atoms): 377 to 992 s each on 16 vCPUs (AMD EPYC, Intel Xeon).", "r²SCAN+rVV10 elastic constants in VASP, 5 runs (97 to 104 atoms): 1,110 to 1,377 s each on 16 vCPUs (AMD EPYC).", "HSE06 levels in VASP, 4 runs (97 to 104 atoms): 191 to 315 s each on 16 vCPUs (AMD EPYC, Intel Xeon).", "r²SCAN optical spectrum in VASP, 4 runs (97 to 104 atoms): 431 to 1,059 s each on 16 vCPUs (AMD EPYC, Intel Xeon).", "r²SCAN response to a field in VASP (again, by damped steps, as the Born charges had missed their sum rule) (97 atoms): 4,778 s on 16 vCPUs (AMD EPYC).", "r²SCAN+rVV10 elastic constants in VASP, with no result: 973 s on 16 vCPUs (AMD EPYC)."]}